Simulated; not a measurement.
{"formula": "Ba5Ru2O10", "space_group": "P6_3/mmc", "property": "barrier to an ion's migration", "of": {"ion": "Ba", "charge": 2, "mechanism": "interstitial", "path": "the easiest"}, "method": {"name": "a search for hops in the learned potential PET-OMat, which gave no path to be calculated in r²SCAN", "program": "UPET 0.3.1 and ASE 3.30", "known_error": "For insulators' own interstitials we have compared only four barriers with measurements, and plain r²SCAN was 0.2 to 0.4 eV too low for F in three fluorites, and 0.06 for Ag in AgBr; none of those tests was on a magnet."}, "notes": ["Within one search, any second potential only recalculates the energies, with no atom moved, and its figures aren't given here.", "The remaining notes are on the crystal's structure and ground state.", "A real form can lie above another if it is made at high pressure or temperature. DFT can also misrank two forms, as r²SCAN puts rutile above anatase, and hcp Co above bcc.", "r²SCAN can choose the wrong magnetic order, or give one to a crystal that really has none."], "caution": "Some of these results are doubtful; see the notes after them.", "values": {"barrier_eV": null}, "structure": {"cell": {"a": 5.969, "c": 17.891}, "sites": [["Ba", "2c", "1/3", "2/3", 0.25], ["Ba", "4e", 0, 0, 0.1355], ["Ba", "4f", "1/3", "2/3", 0.0155], ["Ru", "4f", "1/3", "2/3", 0.6733], ["O", "2a", 0, 0, 0], ["O", "6h", 0.813, 0.626, 0.25], ["O", "12k", 0.4878, 0.9756, 0.6165]], "relaxed_in": "r²SCAN", "starting_structure": "a measured one from the Crystallography Open Database"}, "ground_state": {"method": "r²SCAN", "program": "dft", "energy_above_hull_meV_per_atom": 9, "magnetic_order": "antiferromagnetic"}, "notes_on_the_results": {"notes": ["No barrier is given, since the perfect crystal is unstable in the learned potential PET-OMat: relaxed from small random shifts, its atoms end up to 0.8 Å from their sites, and its energy falls by 12 meV per atom, which is too far for the search to follow hops between those sites. That rests on structures that the potential relaxed and DFT didn't.", "The remaining notes are on the crystal's structure and ground state.", "The crystal lies 9 meV per atom above another structure of this formula, one built by analogy with a form of Ba₅Nb₂O₁₀, in space group C222_1.", "Without a U, the gap in r²SCAN of a compound with moments on an open d shell can be several times too narrow.", "The ground state leaves out spin–orbit coupling, which is strong on Ru, and can change or remove the moments, and with them the order and any gap."]}, "run_times": {"this_property": ["The learned potential PET-OMat, relaxations and nudged elastic bands for an interstitial's hops, unfinished (137 atoms): 57 s on 16 vCPUs (AMD EPYC)."]}}